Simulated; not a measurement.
{"material": "Hf0.25Zr0.75O2 with Ce on 3.12% of the cation sites, stress-free", "series": ["Fluorite oxides with 1 Ce on cation sites, in a cell of 32 formula units, stress-free: the host changes", "Hf0.25Zr0.75O2 with 1 X on cation sites, in a cell of 32 formula units, stress-free: the element X changes", "Hf0.25Zr0.75O2 with n Ce on cation sites, in a cell of 32 formula units, stress-free: the number n changes"], "method": "Plane-wave PAW DFT in our DFT code, with static nuclei, in a neutral periodic cell of 32 formula units, Zr24Hf7CeO64. Structures were searched with the learned potential PET-MAD, which also proposed the steps, and relaxed on r²SCAN+rVV10's forces at the k-point (¼, ¼, ¼). Values in r²SCAN, PBEsol and LDA are each relaxed again in that functional, on its own lattice, and HSE06's are single points on the r²SCAN+rVV10 structures. Energies, gaps and charges are taken on four k-points that include Γ, after a search for lower electronic states, which also tries spin in the main method, and in the others if the gap is narrow. A gap is between the last filled and the first empty level there, a defect's included. The smooth cutoff is centred at 570 eV, or 510 eV in HSE06. The cell's edges are free and its angles held. The polar phase's long axis is a, its polar and spacer layers alternate along b, and its polar axis is c. Space groups are those of the pure oxides. The starting state was tested for a plateau by relaxing its atoms further, towards 0.001 eV/Å, and then its cell if they moved, and any fall of over 0.5 meV per formula unit was kept. The reversed states and any minimum on a route weren't tested so. The cations are in one fixed quasi-random arrangement. Coordinations are Hoppe's effective ones, with their weighted bond lengths. The dopants' and vacancies' sites aren't searched again in the reversed state, so it can differ in energy. Uniform reversal is a climbing elastic band on which the rows of anions along c are held in step, as is the ions' net shift along a and b. The atoms are otherwise free. A barrier is its top over the starting state. That top wasn't tested for a second unstable direction, so a lower way may lie beside it. The polarisation is half the charge that a reversal moves along c, by Berry phases. Those phases, and the images' and the reversed state's energies, are at (¼, ¼, ¼). The steepest slope is the field along c at which the band's own path would run downhill throughout. Nothing is relaxed in a field, so it only estimates the intrinsic coercive field. Real films switch by nuclei and moving walls, at lower fields. The free path holds no atoms, and its barrier depends on the cell's size. It was searched with PET-MAD, on which its way between the saddles rests. The other methods have only the saddle that is highest in the main one.", "known_errors": ["The checks against measurements give mean differences, for r²SCAN+rVV10 unless another method is named. Our marks were set beforehand. A value's is in brackets, and changes between compositions or stresses have to be within 50% of their size, with 80% going the right way.", "The polarisation by the tetragonal route, against spontaneous ones inferred from Y-doped HfO2 films: 12% off on 3 values (mark 20%). This met our marks.", "That polarisation, against √3 times the remanent one of (111) HfO2 films with Ce, Y or Zr: 2.1 times as large on 5 values (mark 20%); the changes are 46% off; 2 of 2 go the right way. This missed our marks. A remanent value counts only the part of a film that is polar and switches.", "The steepest slope of a uniform reversal's energy against its polarisation, on the route where it's least, against the coercive fields along c of (111) HfO2 films with Ce, Y or Zr: 7.7 times as large on 5 values (mark 50%). This missed our marks. Films switch by nuclei and moving walls.", "Barriers have no measured values. Other dopants weren't checked, nor the effects of vacancies or strain.", "VASP's r²SCAN+rVV10 differs by 4% on 22 barriers (of 74 meV per formula unit on average).", "In undoped crystals, on 24 barriers (of 106 meV per formula unit on average), the differences from the RPA are 5% for r²SCAN+rVV10, 7% for r²SCAN, 5% for PBEsol, 9% for LDA and 12% for HSE06.", "The free path is searched twice, the second time harder, and the lower sound one is kept. ", "Our DFT code warns that the Berry phases' mesh is coarse, but 2×2×4 k-points changed 15 polarisations by 0.3% at most.", "Another quasi-random arrangement of the dopants changed 48 uniform barriers by 11% on average, and 37 meV per formula unit at most."], "starting_state": {"r²SCAN+rVV10": {"a_b_c_A": [5.271, 5.065, 5.087], "volume_per_cation_site_A3": 33.95, "by_element": {"Ce": {"coordination": 6.7, "bond_A": 2.259, "bader_charge_e": 2.41}, "Zr": {"coordination": 6.8, "bond_A": 2.147, "bader_charge_e": 2.69}, "Hf": {"coordination": 6.8, "bond_A": 2.135, "bader_charge_e": 2.73}, "O": {"coordination": 3.4, "bond_A": 2.146, "bader_charge_e": -1.35}}, "mean_anion_shifts_from_fluorite_A": {"tetragonal_along_a": 0.354, "polar_along_c": 0.284, "antipolar_along_c": 0.28}}, "gap_eV": {"r²SCAN+rVV10": 2.41, "HSE06": 4.04}}, "uniform_reversal": {"by the tetragonal structure": {"motion": "The threefold oxygens go back through their fluorite sites, and the same layers end polar.", "barrier_meV_per_formula_unit": {"r²SCAN+rVV10": 44.9, "r²SCAN": 44.0, "PBEsol": 42.7, "LDA": 39.6, "HSE06": 43.4}, "polarisation_uC_per_cm2": {"r²SCAN+rVV10": 52.6, "r²SCAN": 50.6, "PBEsol": 53.2, "LDA": 55.2}, "steepest_slope_as_a_field_there_and_back_MV_per_cm": {"r²SCAN+rVV10": [11.4, 11.5], "r²SCAN": [11.0, 11.2], "PBEsol": [11.0, 11.1], "LDA": [11.1, 11.3]}, "reversed_state's_energy_meV_per_formula_unit": {"r²SCAN+rVV10": -0.1, "r²SCAN": -0.1, "PBEsol": -0.2, "LDA": -0.2}, "r²SCAN+rVV10": {"tetragonal_minimum": "yes", "anions'_mean_travel_against_the_cations_A": 0.568, "effective_charge_of_an_anion_over_that_travel_e": -1.96, "images": {"charge_switched_uC_per_cm2": [0.0, 7.2, 14.1, 21.3, 29.4, 39.1, 52.7, 66.3, 75.9, 84.0, 91.1, 98.0, 105.2], "energy_meV_per_formula_unit": [0.0, 7.0, 22.5, 37.9, 44.6, 39.2, 32.5, 39.4, 44.8, 38.1, 22.6, 7.0, -0.1], "largest_force_left_eV_per_A": 0.04}}, "top": {"r²SCAN+rVV10": {"a_b_c_A": [5.24, 5.091, 5.098], "volume_per_cation_site_A3": 34.0, "by_element": {"Ce": {"coordination": 7.3, "bond_A": 2.282, "bader_charge_e": 2.42}, "Zr": {"coordination": 6.4, "bond_A": 2.139, "bader_charge_e": 2.69}, "Hf": {"coordination": 6.3, "bond_A": 2.124, "bader_charge_e": 2.73}, "O": {"coordination": 3.2, "bond_A": 2.139, "bader_charge_e": -1.35}}, "mean_anion_shifts_from_fluorite_A": {"tetragonal_along_a": 0.298, "polar_along_c": -0.117, "antipolar_along_c": -0.083}}, "gap_eV": {"r²SCAN+rVV10": 2.63, "HSE06": 4.19}}}, "with the layers changing roles": {"motion": "The spacer layers turn polar as the polar ones turn into spacers. Halfway is the Pbcn structure, or the tetragonal one where the antipolar shift vanishes.", "barrier_meV_per_formula_unit": {"r²SCAN+rVV10": 99.7, "r²SCAN": 70.8, "PBEsol": 98.9, "HSE06": 53.9}, "HSE06_along_the_band": {"about": "The r²SCAN+rVV10 top is image 4, where the start is 0. HSE06 was run on each inner image whose r²SCAN+rVV10 energy over the start is positive and exceeds 80% of HSE06's at that top, and its highest counts as its top. Its own path wasn't relaxed.", "energy_by_image_meV_per_formula_unit": {"2": 33.2, "3": 53.3, "4": 47.2, "5": 39.7, "6": 39.2, "7": 46.9, "8": 53.9, "9": 51.2, "10": 30.9}}, "another_way": "In r²SCAN+rVV10 this band keeps an antipolar shift halfway, as the Pbcn structure does. A second band to the same state, begun by the tetragonal structure, has a barrier of 44.8 meV per formula unit. So this route's other values aren't for the lowest way to that state.", "polarisation_uC_per_cm2": {"r²SCAN+rVV10": 52.6, "r²SCAN": 50.6, "PBEsol": 53.1, "LDA": 55.1}, "steepest_slope_as_a_field_there_and_back_MV_per_cm": {"r²SCAN+rVV10": [16.1, 16.0], "r²SCAN": [13.2, 13.2], "PBEsol": [15.9, 15.8]}, "reversed_state's_energy_meV_per_formula_unit": {"r²SCAN+rVV10": -1.0, "r²SCAN": -1.0, "PBEsol": -0.9, "LDA": -1.0}, "no_field": "In LDA the band takes another way, or is too irregular for one.", "antipolar_shift_near_halfway_A": {"r²SCAN+rVV10": 0.34, "r²SCAN": 0.36, "PBEsol": 0.33, "LDA": 0.0}, "r²SCAN+rVV10": {"anions'_mean_travel_against_the_cations_A": 0.569, "effective_charge_of_an_anion_over_that_travel_e": -1.96, "images": {"charge_switched_uC_per_cm2": [0.0, 10.8, 23.3, 35.4, 47.7, 50.7, 54.2, 55.9, 63.0, 71.7, 82.4, 94.6, 105.2], "energy_meV_per_formula_unit": [0.0, 13.5, 51.6, 87.4, 99.9, 99.3, 99.3, 99.8, 96.9, 81.2, 47.8, 11.7, -1.0], "largest_force_left_eV_per_A": 0.03}}, "top": {"r²SCAN+rVV10": {"a_b_c_A": [5.581, 5.039, 5.172], "volume_per_cation_site_A3": 36.37, "by_element": {"Ce": {"coordination": 5.9, "bond_A": 2.236, "bader_charge_e": 2.43}, "Zr": {"coordination": 5.7, "bond_A": 2.096, "bader_charge_e": 2.7}, "Hf": {"coordination": 5.8, "bond_A": 2.084, "bader_charge_e": 2.74}, "O": {"coordination": 2.9, "bond_A": 2.097, "bader_charge_e": -1.35}}, "mean_anion_shifts_from_fluorite_A": {"tetragonal_along_a": 0.498, "polar_along_c": 0.03, "antipolar_along_c": 0.315}}, "gap_eV": {"r²SCAN+rVV10": 2.56, "HSE06": 4.24}}}, "across the cation planes": {"motion": "The threefold oxygens go on through a plane of cations, by the Pbcm structure. That moves charge the opposite way to the other two routes.", "barrier_meV_per_formula_unit": {"r²SCAN+rVV10": 136.1, "r²SCAN": 149.3, "PBEsol": 141.3, "LDA": 137.6, "HSE06": 170.1}, "polarisation_uC_per_cm2": {"r²SCAN+rVV10": 67.3, "r²SCAN": 68.8, "PBEsol": 67.3, "LDA": 67.2}, "steepest_slope_as_a_field_there_and_back_MV_per_cm": {"r²SCAN+rVV10": [14.2, 14.1], "r²SCAN": [15.0, 15.0], "PBEsol": [14.8, 14.8], "LDA": [14.7, 14.7]}, "reversed_state's_energy_meV_per_formula_unit": {"r²SCAN+rVV10": -0.2, "r²SCAN": -0.2, "PBEsol": -0.2, "LDA": -0.2}, "r²SCAN+rVV10": {"anions'_mean_travel_against_the_cations_A": 0.702, "effective_charge_of_an_anion_over_that_travel_e": -2.03, "images": {"charge_switched_uC_per_cm2": [0.0, 8.4, 19.2, 33.6, 50.0, 67.3, 84.5, 101.0, 115.4, 126.3, 134.7], "energy_meV_per_formula_unit": [0.0, 8.2, 34.3, 77.2, 118.8, 136.0, 119.1, 77.8, 34.8, 8.3, -0.2], "largest_force_left_eV_per_A": 0.04}}, "top": {"r²SCAN+rVV10": {"a_b_c_A": [5.299, 5.015, 4.981], "volume_per_cation_site_A3": 33.1, "by_element": {"Ce": {"coordination": 6.6, "bond_A": 2.265, "bader_charge_e": 2.4}, "Zr": {"coordination": 6.1, "bond_A": 2.128, "bader_charge_e": 2.68}, "Hf": {"coordination": 6.0, "bond_A": 2.108, "bader_charge_e": 2.72}, "O": {"coordination": 3.0, "bond_A": 2.113, "bader_charge_e": -1.34}}, "mean_anion_shifts_from_fluorite_A": {"tetragonal_along_a": 0.371, "polar_along_c": 0.622, "antipolar_along_c": 0.622}}, "gap_eV": {"r²SCAN+rVV10": 2.46, "HSE06": 4.01}}}}, "easiest_uniform_route": {"r²SCAN+rVV10": "with the layers changing roles or by the tetragonal structure (within 2 meV)", "note": "r²SCAN+rVV10 counts the second band with the layers changing roles. The other methods have only the first bands."}, "lowest_free_path_found": {"search": "PET-MAD relaxed 14 paths, towards 3 reversed states. The one that was kept, by its r²SCAN+rVV10 top, began as the route by the tetragonal structure, taken as a moving front. It has 2 high summits in PET-MAD, of which r²SCAN+rVV10 refined 2. No path began from the second, lower band with the layers changing roles, which might have led to a lower one.", "barrier_meV_per_formula_unit": {"r²SCAN+rVV10": 43.3, "r²SCAN": 42.9, "PBEsol": 41.0, "LDA": 35.9, "HSE06": 42.4}, "note": "Its rows of oxygen are in step at its top, as at a saddle of uniform reversal, though a single atom can lead the motion there.", "r²SCAN+rVV10": {"barrier_eV_per_cell": 1.39, "rows_of_oxygen_at_the_top": {"under a fifth of the way": 0, "on their way": 8, "over four fifths of the way": 0}}, "top": {"r²SCAN+rVV10": {"a_b_c_A": [5.239, 5.09, 5.098], "volume_per_cation_site_A3": 33.99, "by_element": {"Ce": {"coordination": 7.4, "bond_A": 2.288, "bader_charge_e": 2.42}, "Zr": {"coordination": 6.4, "bond_A": 2.14, "bader_charge_e": 2.69}, "Hf": {"coordination": 6.3, "bond_A": 2.124, "bader_charge_e": 2.73}, "O": {"coordination": 3.2, "bond_A": 2.141, "bader_charge_e": -1.35}}, "mean_anion_shifts_from_fluorite_A": {"tetragonal_along_a": 0.297, "polar_along_c": -0.114, "antipolar_along_c": -0.081}}, "gap_eV": {"r²SCAN+rVV10": 2.59, "HSE06": 4.13}}}, "changes": {"from": "Hf0.25Zr0.75O2, stress-free", "the barrier to uniform reversal by the tetragonal structure, in meV per formula unit": {"r²SCAN+rVV10": -6.7, "r²SCAN": -6.5, "PBEsol": -7.2, "LDA": -7.7, "HSE06": -6.4, "methods_agree_on_the_sign": "yes"}, "the barrier to uniform reversal with the layers changing roles, in meV per formula unit": {"r²SCAN+rVV10": -3.0, "r²SCAN": -3.1, "PBEsol": -3.2, "HSE06": -2.3, "methods_agree_on_the_sign": "yes among these, but there is no value in LDA", "note": "The other case's record lists a doubt on this."}, "the barrier to uniform reversal across the cation planes, in meV per formula unit": {"r²SCAN+rVV10": -2.5, "r²SCAN": -2.7, "PBEsol": -2.3, "LDA": -1.9, "HSE06": -2.5, "methods_agree_on_the_sign": "too close to tell"}, "the barrier on the lowest free path found, in meV per formula unit": {"r²SCAN+rVV10": -7.8, "r²SCAN": -7.2, "PBEsol": -8.3, "LDA": -9.8, "HSE06": -7.0, "methods_agree_on_the_sign": "yes"}, "the polarisation that reverses by the tetragonal structure, in μC/cm²": {"r²SCAN+rVV10": -1.1, "r²SCAN": -1.2, "PBEsol": -1.2, "LDA": -1.3, "methods_agree_on_the_sign": "yes"}, "the polarisation that reverses across the cation planes, in μC/cm²": {"r²SCAN+rVV10": 0.4, "r²SCAN": 0.6, "PBEsol": 0.7, "LDA": 0.8, "methods_agree_on_the_sign": "yes"}}, "r²SCAN+rVV10_structure_at_the_top_by_the_tetragonal_structure": {"cell_A": [[10.479, 0.0, 0.0], [0.0, 10.183, 0.0], [0.0, 0.0, 10.197]], "fractional_positions": {"Ce": "0.9981 0.0010 0.0211", "Zr": "0.9946 0.0032 0.5259; 0.0069 0.2482 0.2763; 0.9954 0.5025 0.0253; 0.9940 0.5024 0.5256; 0.0059 0.7464 0.2776; 0.0060 0.7445 0.7741; 0.2568 0.0018 0.2768; 0.2584 0.0063 0.7758; 0.2477 0.2515 0.0247; 0.2449 0.2479 0.5252; 0.2567 0.5044 0.2774; 0.2570 0.5033 0.7760; 0.2462 0.7477 0.0266; 0.4948 0.0027 0.0269; 0.4942 0.0036 0.5270; 0.4939 0.5032 0.5269; 0.5063 0.7484 0.2770; 0.5058 0.7474 0.7774; 0.7561 0.0029 0.2777; 0.7448 0.2477 0.5262; 0.7563 0.5027 0.2754; 0.7548 0.5012 0.7772; 0.7421 0.7460 0.0250; 0.7433 0.7473 0.5266", "Hf": "0.0051 0.2514 0.7735; 0.2428 0.7475 0.5281; 0.5071 0.2466 0.2774; 0.5092 0.2471 0.7784; 0.4935 0.5027 0.0280; 0.7546 0.0032 0.7751; 0.7426 0.2461 0.0292", "O": "0.1514 0.1225 0.1493; 0.1033 0.1186 0.3963; 0.1486 0.1153 0.6433; 0.1117 0.1288 0.8899; 0.0891 0.3623 0.1321; 0.1604 0.3654 0.3835; 0.0900 0.3624 0.6322; 0.1599 0.3702 0.8848; 0.1492 0.6149 0.1461; 0.1035 0.6188 0.3990; 0.1470 0.6166 0.6478; 0.1038 0.6225 0.8986; 0.1004 0.8586 0.1406; 0.1628 0.8643 0.3861; 0.0876 0.8590 0.6302; 0.1567 0.8691 0.8847; 0.3994 0.1351 0.1486; 0.3544 0.1338 0.3983; 0.3988 0.1342 0.6503; 0.3575 0.1327 0.8991; 0.3401 0.3921 0.1304; 0.4118 0.3878 0.3804; 0.3393 0.3892 0.6307; 0.4122 0.3856 0.8829; 0.3984 0.6343 0.1474; 0.3523 0.6349 0.3988; 0.3965 0.6346 0.6472; 0.3542 0.6305 0.8988; 0.3424 0.8895 0.1309; 0.4125 0.8901 0.3802; 0.3379 0.8891 0.6299; 0.4075 0.8858 0.8823; 0.6459 0.1157 0.1472; 0.6034 0.1173 0.3970; 0.6476 0.1186 0.6477; 0.6050 0.1164 0.8967; 0.5882 0.3600 0.1308; 0.6609 0.3613 0.3810; 0.5895 0.3638 0.6342; 0.6621 0.3600 0.8824; 0.6464 0.6149 0.1464; 0.6028 0.6170 0.3974; 0.6467 0.6181 0.6486; 0.6021 0.6159 0.8984; 0.5905 0.8615 0.1322; 0.6608 0.8622 0.3826; 0.5883 0.8637 0.6335; 0.6574 0.8641 0.8828; 0.8896 0.1390 0.1531; 0.8532 0.1299 0.4022; 0.8990 0.1330 0.6505; 0.8515 0.1358 0.8955; 0.8376 0.3901 0.1278; 0.9099 0.3864 0.3820; 0.8404 0.3871 0.6320; 0.9125 0.3891 0.8787; 0.8987 0.6312 0.1495; 0.8529 0.6313 0.3993; 0.8964 0.6325 0.6479; 0.8522 0.6300 0.8995; 0.8396 0.8820 0.1347; 0.9126 0.8882 0.3791; 0.8353 0.8929 0.6249; 0.9004 0.8825 0.8709"}}, "notes_on_the_results": {"doubts": ["In LDA the band with the layers changing roles settled on another way than in r²SCAN+rVV10, so its top (39.4 meV per formula unit) isn't counted as this route's barrier."]}, "run_times": ["tighter r²SCAN+rVV10 relaxations of the phases in our DFT code, 5 runs (96 atoms): 77 to 272 s each on 8 vCPUs (Intel Xeon).", "one route's r²SCAN+rVV10 relaxations and elastic bands in our DFT code, with starts and steps from PET-MAD, 4 runs (96 atoms): 689 to 1,697 s each on 8 vCPUs (AMD EPYC, Intel Xeon).", "a search for paths with PET-MAD, and its r²SCAN+rVV10 saddles in our DFT code, 2 runs (96 atoms): 1,857 to 2,213 s each on 16 vCPUs (Intel Xeon).", "r²SCAN+rVV10 single points in our DFT code, with a search for lower electronic states and Bader charges (96 atoms): 1,171 s on 8 vCPUs (AMD EPYC).", "the phases, bands and saddle relaxed again in r²SCAN, in our DFT code, with steps from PET-MAD (96 atoms): 1,272 s on 8 vCPUs (AMD EPYC).", "tighter r²SCAN relaxations of the phases in our DFT code (96 atoms): 365 s on 8 vCPUs (Intel Xeon).", "r²SCAN single points in our DFT code, with a search for lower electronic states (96 atoms): 1,112 s on 8 vCPUs (Intel Xeon).", "the phases, bands and saddle relaxed again in PBEsol, in our DFT code, with steps from PET-MAD (96 atoms): 844 s on 8 vCPUs (AMD EPYC).", "tighter PBEsol relaxations of the phases in our DFT code (96 atoms): 561 s on 8 vCPUs (Intel Xeon).", "PBEsol single points in our DFT code, with a search for lower electronic states (96 atoms): 373 s on 8 vCPUs (AMD EPYC).", "the phases, bands and saddle relaxed again in LDA, in our DFT code, with steps from PET-MAD (96 atoms): 1,669 s on 8 vCPUs (AMD EPYC).", "tighter LDA relaxations of the phases in our DFT code (96 atoms): 255 s on 8 vCPUs (Intel Xeon).", "LDA single points in our DFT code, with a search for lower electronic states (96 atoms): 711 s on 8 vCPUs (Intel Xeon).", "HSE06 single points in our DFT code, with a search for lower electronic states, 2 runs (96 atoms): 100 to 109 s each on one H100.", "r²SCAN+rVV10 single points in our DFT code, with a search for lower electronic states and Berry phases (96 atoms): 2,351 s on 8 vCPUs (Intel Xeon).", "r²SCAN single points in our DFT code, with a search for lower electronic states and Berry phases (96 atoms): 3,722 s on 8 vCPUs (Intel Xeon).", "PBEsol single points in our DFT code, with a search for lower electronic states and Berry phases (96 atoms): 939 s on 8 vCPUs (AMD EPYC).", "LDA single points in our DFT code, with a search for lower electronic states and Berry phases (96 atoms): 1,113 s on 8 vCPUs (AMD EPYC).", "r²SCAN+rVV10 single points in our DFT code, with a search for lower electronic states (96 atoms): 485 s on 8 vCPUs (Intel Xeon)."]}